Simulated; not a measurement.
{"series": "Wet etching by H₃PO₄, with 3 further water molecules: Si–OH, with OH or CH₃ on the centre", "what_changes": "the number of CH₃ groups on the centre", "about": "These values are gathered from the members' own records, and the series may have further members that aren't given here. A pair of members is compared in the methods that have both. The methods disagree on it if two put it in opposite orders, each by more than any stated margin, and it's otherwise too close to tell if one is within that margin. Signs are counted likewise. A percentage is null where the mean size is within the margin. Agreement between methods doesn't show that they're right.", "quantities": [{"quantity": "the free-energy barrier at 25 °C, in kJ/mol, as the largest rise from the separate reactants, their complex or an intermediate", "methods_and_checks": ["Each cluster is a free molecule, whose name gives the bond that breaks after a dash, or as atoms 1 and 2 of its SMILES, and one step's rate isn't a film's etch rate. The functionals' values are def2-TZVPD single points by PySCF 2.15.1, in SMD water unless another continuum is named, on B3LYP-D4's structures, which a learned potential proposed, and with B3LYP-D4's vibrations. Any CCSD(T) is Psi4 1.11's DLPNO, with MP2's correction to the basis limit and ωB97M-V's solvation. The separate reactants are the cluster alone, and the etchant with its waters, each at 1 mol/L but for water, which is pure. Every method's barrier is along the path whose top is the lowest found by ωB97M-V, though it may start from a minimum beside that path, and every method's highest free energy is on that same path, which needn't be the lowest by the other methods. These calculations missed their check against measurements. ωB97M-V's barriers are 13 kJ/mol (17%) off on average for molecules in water, and order 49 of 53 clearly different pairs rightly, but its differences are about as far off as the measured ones are large. Against films' etch rates it's 27 kJ/mol (30%) off for Si, Ge and their compounds, and 44 (54%) too low for metals' oxides. It orders only 24 of 35 clear pairs of films rightly, and wrongly makes nitride faster than silica in dilute HF, and Ge slower than Si in H₂O₂."], "members": [{"member": "Si(OH)₃–OH", "note": "Associative.", "ωB97M-V": 62.3, "PBE0-D3(BJ)": 56.8, "r²SCAN-D4": 52.1, "LC-ωPBE-D3(BJ)": 59.8, "CCSD(T)": 68.3, "ωB97M-V in C-PCM": 61.5}, {"member": "Si(CH₃)(OH)₂–OH", "note": "Associative.", "ωB97M-V": 75.0, "PBE0-D3(BJ)": 70.6, "r²SCAN-D4": 65.5, "LC-ωPBE-D3(BJ)": 74.9, "ωB97M-V in C-PCM": 71.3}, {"member": "Si(CH₃)₂(OH)–OH", "note": "Direct.", "ωB97M-V": 90.1, "PBE0-D3(BJ)": 89.8, "r²SCAN-D4": 86.5, "LC-ωPBE-D3(BJ)": 93.3, "ωB97M-V in C-PCM": 92.9}, {"member": "Si(CH₃)₃–OH", "note": "Direct. Its record lists a doubt.", "ωB97M-V": 86.1, "PBE0-D3(BJ)": 92.9, "r²SCAN-D4": 94.0, "LC-ωPBE-D3(BJ)": 87.9, "ωB97M-V in C-PCM": 99.9}], "agreement": {"margin": 4.0, "all methods": {"on_each_member's_sign": {"agree": 4, "disagree": 0}, "on_each_pair's_order": {"agree": 5, "disagree": 1}}, "PBE0-D3(BJ) against ωB97M-V": {"on_each_member's_sign": {"agree": 4, "disagree": 0}, "on_each_pair's_order": {"agree": 5, "disagree": 0, "too_close_to_tell": 1}, "mean_difference": -0.85, "mean_absolute_difference_as_percent_of_the_mean_size": 5.4, "mean_absolute_difference_in_changes_between_members_as_percent_of_their_mean_size": 43.4}, "r²SCAN-D4 against ωB97M-V": {"on_each_member's_sign": {"agree": 4, "disagree": 0}, "on_each_pair's_order": {"agree": 5, "disagree": 0, "too_close_to_tell": 1}, "mean_difference": -3.85, "mean_absolute_difference_as_percent_of_the_mean_size": 10.0, "mean_absolute_difference_in_changes_between_members_as_percent_of_their_mean_size": 63.7}, "LC-ωPBE-D3(BJ) against ωB97M-V": {"on_each_member's_sign": {"agree": 4, "disagree": 0}, "on_each_pair's_order": {"agree": 5, "disagree": 0, "too_close_to_tell": 1}, "mean_difference": 0.6, "mean_absolute_difference_as_percent_of_the_mean_size": 2.4, "mean_absolute_difference_in_changes_between_members_as_percent_of_their_mean_size": 20.1}, "ωB97M-V in C-PCM against ωB97M-V": {"on_each_member's_sign": {"agree": 4, "disagree": 0}, "on_each_pair's_order": {"agree": 5, "disagree": 0, "too_close_to_tell": 1}, "mean_difference": 3.03, "mean_absolute_difference_as_percent_of_the_mean_size": 6.7, "mean_absolute_difference_in_changes_between_members_as_percent_of_their_mean_size": 59.4}}}, {"quantity": "the path's highest free energy above the separate reactants at 25 °C, in kJ/mol", "methods_and_checks": ["Each cluster is a free molecule, whose name gives the bond that breaks after a dash, or as atoms 1 and 2 of its SMILES, and one step's rate isn't a film's etch rate. The functionals' values are def2-TZVPD single points by PySCF 2.15.1, in SMD water unless another continuum is named, on B3LYP-D4's structures, which a learned potential proposed, and with B3LYP-D4's vibrations. Any CCSD(T) is Psi4 1.11's DLPNO, with MP2's correction to the basis limit and ωB97M-V's solvation. The separate reactants are the cluster alone, and the etchant with its waters, each at 1 mol/L but for water, which is pure. Every method's barrier is along the path whose top is the lowest found by ωB97M-V, though it may start from a minimum beside that path, and every method's highest free energy is on that same path, which needn't be the lowest by the other methods. These calculations missed their check against measurements. ωB97M-V's barriers are 13 kJ/mol (17%) off on average for molecules in water, and order 49 of 53 clearly different pairs rightly, but its differences are about as far off as the measured ones are large. Against films' etch rates it's 27 kJ/mol (30%) off for Si, Ge and their compounds, and 44 (54%) too low for metals' oxides. It orders only 24 of 35 clear pairs of films rightly, and wrongly makes nitride faster than silica in dilute HF, and Ge slower than Si in H₂O₂."], "members": [{"member": "Si(OH)₃–OH", "ωB97M-V": 62.3, "PBE0-D3(BJ)": 56.8, "r²SCAN-D4": 52.1, "LC-ωPBE-D3(BJ)": 59.8, "CCSD(T)": 68.3, "ωB97M-V in C-PCM": 61.5}, {"member": "Si(CH₃)(OH)₂–OH", "ωB97M-V": 75.0, "PBE0-D3(BJ)": 70.6, "r²SCAN-D4": 65.5, "LC-ωPBE-D3(BJ)": 74.9, "ωB97M-V in C-PCM": 71.3}, {"member": "Si(CH₃)₂(OH)–OH", "ωB97M-V": 90.1, "PBE0-D3(BJ)": 89.8, "r²SCAN-D4": 86.5, "LC-ωPBE-D3(BJ)": 93.3, "ωB97M-V in C-PCM": 92.9}, {"member": "Si(CH₃)₃–OH", "ωB97M-V": 86.1, "PBE0-D3(BJ)": 92.9, "r²SCAN-D4": 94.0, "LC-ωPBE-D3(BJ)": 87.9, "ωB97M-V in C-PCM": 99.9}], "agreement": {"margin": 4.0, "all methods": {"on_each_member's_sign": {"agree": 4, "disagree": 0}, "on_each_pair's_order": {"agree": 5, "disagree": 1}}, "PBE0-D3(BJ) against ωB97M-V": {"on_each_member's_sign": {"agree": 4, "disagree": 0}, "on_each_pair's_order": {"agree": 5, "disagree": 0, "too_close_to_tell": 1}, "mean_difference": -0.85, "mean_absolute_difference_as_percent_of_the_mean_size": 5.4, "mean_absolute_difference_in_changes_between_members_as_percent_of_their_mean_size": 43.4}, "r²SCAN-D4 against ωB97M-V": {"on_each_member's_sign": {"agree": 4, "disagree": 0}, "on_each_pair's_order": {"agree": 5, "disagree": 0, "too_close_to_tell": 1}, "mean_difference": -3.85, "mean_absolute_difference_as_percent_of_the_mean_size": 10.0, "mean_absolute_difference_in_changes_between_members_as_percent_of_their_mean_size": 63.7}, "LC-ωPBE-D3(BJ) against ωB97M-V": {"on_each_member's_sign": {"agree": 4, "disagree": 0}, "on_each_pair's_order": {"agree": 5, "disagree": 0, "too_close_to_tell": 1}, "mean_difference": 0.6, "mean_absolute_difference_as_percent_of_the_mean_size": 2.4, "mean_absolute_difference_in_changes_between_members_as_percent_of_their_mean_size": 20.1}, "ωB97M-V in C-PCM against ωB97M-V": {"on_each_member's_sign": {"agree": 4, "disagree": 0}, "on_each_pair's_order": {"agree": 5, "disagree": 0, "too_close_to_tell": 1}, "mean_difference": 3.03, "mean_absolute_difference_as_percent_of_the_mean_size": 6.7, "mean_absolute_difference_in_changes_between_members_as_percent_of_their_mean_size": 59.4}}}, {"quantity": "the free energy of the whole reaction with the neutral reagent, between separate molecules with no explicit water at 25 °C, in kJ/mol", "methods_and_checks": ["Each cluster is a free molecule, whose name gives the bond that breaks after a dash, or as atoms 1 and 2 of its SMILES, and one step's rate isn't a film's etch rate. The functionals' values are def2-TZVPD single points by PySCF 2.15.1, in SMD water unless another continuum is named, on B3LYP-D4's structures, which a learned potential proposed, and with B3LYP-D4's vibrations. Any CCSD(T) is Psi4 1.11's DLPNO, with MP2's correction to the basis limit and ωB97M-V's solvation. The separate reactants are the cluster alone, and the etchant with its waters, each at 1 mol/L but for water, which is pure.", "Against eight measured equilibria, ωB97M-V's net reactions are 28 kJ/mol (109%) too favourable for the four in which HF replaces a borate's OH, and 6 (47%) off on average for the rest."], "members": [{"member": "Si(OH)₃–OH", "ωB97M-V": 7.4, "PBE0-D3(BJ)": 7.0, "r²SCAN-D4": 8.4, "LC-ωPBE-D3(BJ)": 5.6, "CCSD(T)": 5.8, "ωB97M-V in C-PCM": 5.6}, {"member": "Si(CH₃)(OH)₂–OH", "ωB97M-V": 0.2, "PBE0-D3(BJ)": -0.5, "r²SCAN-D4": 1.5, "LC-ωPBE-D3(BJ)": -1.9, "CCSD(T)": -1.1, "ωB97M-V in C-PCM": -1.8}, {"member": "Si(CH₃)₂(OH)–OH", "ωB97M-V": -2.1, "PBE0-D3(BJ)": -4.0, "r²SCAN-D4": -1.4, "LC-ωPBE-D3(BJ)": -5.0, "CCSD(T)": -3.0, "ωB97M-V in C-PCM": -2.9}, {"member": "Si(CH₃)₃–OH", "ωB97M-V": -9.9, "PBE0-D3(BJ)": -10.8, "r²SCAN-D4": -8.0, "LC-ωPBE-D3(BJ)": -13.7, "CCSD(T)": -10.9, "ωB97M-V in C-PCM": -7.2}], "agreement": {"margin": 4.0, "all methods": {"on_each_member's_sign": {"agree": 2, "disagree": 0, "too_close_to_tell": 2}, "on_each_pair's_order": {"agree": 5, "disagree": 0, "too_close_to_tell": 1}}, "PBE0-D3(BJ) against ωB97M-V": {"on_each_member's_sign": {"agree": 2, "disagree": 0, "too_close_to_tell": 2}, "on_each_pair's_order": {"agree": 5, "disagree": 0, "too_close_to_tell": 1}, "mean_difference": -0.975, "mean_absolute_difference_as_percent_of_the_mean_size": 19.9, "mean_absolute_difference_in_changes_between_members_as_percent_of_their_mean_size": 8.7}, "r²SCAN-D4 against ωB97M-V": {"on_each_member's_sign": {"agree": 2, "disagree": 0, "too_close_to_tell": 2}, "on_each_pair's_order": {"agree": 5, "disagree": 0, "too_close_to_tell": 1}, "mean_difference": 1.23, "mean_absolute_difference_as_percent_of_the_mean_size": 25.0, "mean_absolute_difference_in_changes_between_members_as_percent_of_their_mean_size": 7.2}, "LC-ωPBE-D3(BJ) against ωB97M-V": {"on_each_member's_sign": {"agree": 2, "disagree": 0, "too_close_to_tell": 2}, "on_each_pair's_order": {"agree": 5, "disagree": 0, "too_close_to_tell": 1}, "mean_difference": -2.65, "mean_absolute_difference_as_percent_of_the_mean_size": 54.1, "mean_absolute_difference_in_changes_between_members_as_percent_of_their_mean_size": 12.5}, "CCSD(T) against ωB97M-V": {"on_each_member's_sign": {"agree": 2, "disagree": 0, "too_close_to_tell": 2}, "on_each_pair's_order": {"agree": 5, "disagree": 0, "too_close_to_tell": 1}, "mean_difference": -1.2, "mean_absolute_difference_as_percent_of_the_mean_size": 24.5, "mean_absolute_difference_in_changes_between_members_as_percent_of_their_mean_size": 4.4}, "ωB97M-V in C-PCM against ωB97M-V": {"on_each_member's_sign": {"agree": 2, "disagree": 0, "too_close_to_tell": 2}, "on_each_pair's_order": {"agree": 5, "disagree": 0, "too_close_to_tell": 1}, "mean_difference": -0.475, "mean_absolute_difference_as_percent_of_the_mean_size": 37.2, "mean_absolute_difference_in_changes_between_members_as_percent_of_their_mean_size": 27.9}}}]}